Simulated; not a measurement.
{"formula": "K3GeO3(NH2)", "space_group": "P-1", "property": "relaxed structure and formation energy", "method": {"name": "r²SCAN", "program": "dft", "known_error": "On compounds other than oxides and halides in our tests, it missed measured formation enthalpies by 0.06 eV per atom and volumes by 1.6% on average. Its competing phases and elements may have used one too. Put on one zero, their energies agreed within 0.13 meV per atom in nine of ten, but about one magnetic run in fifty ended in another state."}, "notes": ["A learned potential took the relaxation's first steps, and DFT finished it. No distortion of lower symmetry was looked for, except any that an order of spins or orbitals brings, so the crystal may be unstable against one.", "The hull is built from a list of measured and predicted phases of these elements, in the same method. Most of those were relaxed by a learned potential and then loosely by DFT, which in a few left the potential's cell as it was.", "The formation energy leaves out zero-point energy, which matters with so much hydrogen, and in our tests those of compounds rich in N–H bonds lay 0.06 to 0.19 eV per atom below their measured enthalpies.", "A label such as K1 counts that element's sites, in the structure's order.", "Our list of phases has no other structure of this formula, so none was compared.", "The gap in r²SCAN is typically 20 to 30% too narrow, by our tests."], "structure": {"cell": {"a": 6.36, "b": 6.663, "c": 7.18, "alpha": 96.88, "beta": 102.04, "gamma": 91.74}, "sites": [["K", "2i", 0.1522, 0.1969, 0.4831], ["K", "2i", 0.2176, 0.5216, 0.8702], ["K", "2i", 0.2638, 0.0889, 0.0285], ["Ge", "2i", 0.2904, 0.7039, 0.3076], ["O", "2i", 0.0676, 0.8477, 0.2386], ["O", "2i", 0.2237, 0.4442, 0.2418], ["O", "2i", 0.4951, 0.2192, 0.7925], ["N", "2i", 0.356, 0.7486, 0.5821], ["H", "2i", 0.4019, 0.8976, 0.6318], ["H", "2i", 0.4866, 0.6686, 0.6344]], "relaxed_in": "r²SCAN", "before_relaxation": {"source": "a calculated one from the Materials Project", "space_group": "P-1", "cell": {"a": 6.468, "b": 6.777, "c": 7.297, "alpha": 96.29, "beta": 101.42, "gamma": 91.61}, "sites": [["K", "2i", 0.1541, 0.1992, 0.4827], ["K", "2i", 0.2168, 0.5232, 0.87], ["K", "2i", 0.2616, 0.0914, 0.0289], ["Ge", "2i", 0.2858, 0.7023, 0.3032], ["O", "2i", 0.0664, 0.8502, 0.2373], ["O", "2i", 0.2226, 0.4453, 0.2389], ["O", "2i", 0.4959, 0.2196, 0.7923], ["N", "2i", 0.3402, 0.7432, 0.577], ["H", "2i", 0.3858, 0.8905, 0.625], ["H", "2i", 0.4679, 0.6645, 0.6307]]}}, "values": {"formation_energy_eV_per_atom": -1.363, "energy_above_hull_meV_per_atom": 0, "cohesive_energy_eV_per_atom": 3.8, "band_gap_eV": 3.97, "gap_is_direct": false, "least_direct_gap_eV": 4.03, "density_g_per_cm3": 2.86, "volume_Å3_per_atom": 14.75, "magnetic_order": "none", "dimensions_of_bonding": 3, "is_polar": false, "nearest_neighbours_Å": {"N–H": 1.03, "Ge–O": 1.75, "K–O": 2.62}, "neighbours": {"K1": "4 O at 2.63 to 2.76 Å and 3 N (1 at 3.21, 1 at 3.27 and 1 at 3.39 Å) [1 more N at 3.79 Å]", "K2": "5 O at 2.77 to 3.02 Å and 1 N at 2.96 Å [1 more O at 3.53 Å]", "K3": "5 O at 2.62 to 2.87 Å and 1 N at 3.34 Å [1 more N at 3.86 Å]", "Ge": "3 O (2 at 1.75 and 1 at 1.76 Å) and 1 N at 1.91 Å [GeO₃N tetrahedron, angles 105 to 113°]", "O1 and O3": "1 Ge at 1.75 to 1.76 Å and 5 K at 2.62 to 3.02 Å", "O2": "1 Ge at 1.75 Å and 4 K at 2.63 to 2.78 Å", "N": "2 H at 1.03 Å (105° apart), 1 Ge at 1.91 Å and 5 K at 2.96 to 3.39 Å", "H1": "1 N at 1.03 Å, facing 1 O at 2.31 Å (N–H···O 170°)", "H2": "1 N at 1.03 Å, facing 1 O at 2.08 Å (N–H···O 170°)"}, "shortest_distances_of_other_pairs_Å": {"K–Ge": 3.16, "K–K": 3.22}, "lowest_mixture_of_other_formulas": [{"formula": "K6Ge2O7", "space_group": "P2_1/c", "share_of_atoms": 0.429, "formation_energy_eV_per_atom": -1.876, "structure_is_from": "the Materials Project"}, {"formula": "K4GeO3(NH2)2", "space_group": "P2_1/c", "share_of_atoms": 0.4, "formation_energy_eV_per_atom": -1.093, "structure_is_from": "the Materials Project"}, {"formula": "NH3", "space_group": "P2_13", "share_of_atoms": 0.114, "formation_energy_eV_per_atom": -0.34, "structure_is_from": "the Materials Project"}, {"formula": "KGeON", "space_group": "Pca2_1", "share_of_atoms": 0.057, "formation_energy_eV_per_atom": -1.169, "structure_is_from": "the Materials Project"}], "energy_above_that_mixture_meV_per_atom": -16}, "notes_on_the_results": {"notes": ["The formation energy is relative to bcc K, diamond Ge, O₂ molecules, N₂ molecules and H₂ molecules.", "The relaxed crystal is itself among the listed phases, one from the Materials Project, and the Materials Project or the COD lists a sample in its space group.", "No moments survive from a start with parallel spins.", "The band gap is indirect, from the zone-boundary point k = (0.5, 0.5, −0.5) to Γ. The least direct gap lies at Γ. Here k is in the reciprocal axes of the conventional cell."]}, "run_times": {"relaxation_and_ground_state": ["The learned potential PET-MAD, first guess at the structure, which DFT may not use (20 atoms): 15 s on 4 vCPUs (Intel Xeon).", "r²SCAN single point, 2 runs (20 atoms): 8 s (36 k-points, spin-polarised) and 14 s (144 k-points) on 16 vCPUs (AMD EPYC).", "r²SCAN relaxation (20 atoms, 36 k-points, 6 steps): 14 s on 16 vCPUs (AMD EPYC).", "r²SCAN single point with band energies, 3 runs (20 atoms, 36 k-points): from 6 s (bands at 29 k-points) to 15 s (bands at 145 k-points) on 16 vCPUs (AMD EPYC), summing to 28 s.", "Together these used 18 vCPU-minutes."]}}